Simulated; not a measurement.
{"layers_of": "CN", "formula": "CN", "series": "Only the coverage changes.", "face": "Ir(211)", "about": "Part of a network of reactions for the thermal atomic layer deposition of Ir on itself. The slab was cut from the crystal at rev-vdW-DF2's lattice (a = 3.859 Å), and is 8.5 Å thick, with its lowest 50% of atoms held. It has (111) terraces three atoms wide, between (100) steps. In rev-vdW-DF2's tests of this slab with Cl, CO and an adatom, a finer k-mesh than the energies' moved an energy of adsorption by up to 0.008 eV (0.4%), a wider cell (where the site was the same) by 0.009 eV (0.5%), and more held layers by 0.02 eV (1.2%), where the percentages are of those energies' mean size.", "method": "Plane-wave PAW DFT in our DFT code. rev-vdW-DF2 made the structures and vibrations, from starts that learned potentials proposed, and r²SCAN+rVV10, optB88-vdW and RPBE are single points on those structures. optB88-vdW is close kin to rev-vdW-DF2, so their agreement shows little. RPBE has no dispersion, so it binds large fragments too weakly, to the slab and to each other. A star marks what is adsorbed. Energies are electronic, with no zero-point energy unless they say so. PET-MAD ran with D3 dispersion. The slab is Ir72, with its lowest 36 atoms held, in a cell of 1.09 nm² by 25 Å, with a dipole correction. Its k-mesh is 2×2 shifted for structures and 3×3 shifted for energies, which are extrapolated from a Gaussian smearing of 0.2 eV. Each energy had a search for lower electronic states. rev-vdW-DF2's also tested for a magnet, and the other methods have spin only where it found one. Each layer is the lowest that was found with every copy whole and touching the slab, and with no atom of the slab over about 1.8 Å from its site. It has to repeat with the cell, so an order that doesn't fit is missed. Copies may not come within bonding distance, of about 1.25 single bonds, except by metal, Si or B atoms, or as bare P. Nothing here tests a layer against breaking up, or against a compound of the film.", "known_errors": ["Against 9 binding energies of H, O and small molecules on Ru, Rh and Ir, derived from measurements, the mean absolute error was 0.33 eV (29% of the mean size) in rev-vdW-DF2, 0.49 (43%) in r²SCAN+rVV10, 0.33 (29%) in optB88-vdW and 0.29 (25%) in RPBE. In rev-vdW-DF2, all of them were too strong. RPBE's error is mostly that of NH₃ and two alkanes, which it binds too weakly or not at all. In rev-vdW-DF2, 7 differences between them of over 0.2 eV (0.61 on average) were 25% off, and 100% had the right sign. So rev-vdW-DF2 missed our pass mark (0.2 eV and 25%, with differences under 50% off and 85% right in sign). Trends between faces are barely tested. No measured case had a halogen, a precursor or a large ligand, or was on Mo or a compound.", "Against the 7 densest layers seen in vacuum on Ru and Rh, the mean absolute error was 0.10 of a layer (17% of the mean size) in rev-vdW-DF2, 0.14 (23%) in r²SCAN+rVV10, 0.10 (17%) in optB88-vdW and 0.08 (14%) in RPBE. Ours end where one more molecule binds by under 30 kT, partly at assumed temperatures, and Cl's and Br's were 56% and 31% too dense in rev-vdW-DF2, though slow sticking may limit the measured ones. Against 2 measured falls of binding with coverage on Ru, the mean absolute error was 0.18 eV (41% of the mean size) in rev-vdW-DF2, 0.15 (34%) in r²SCAN+rVV10, 0.18 (40%) in optB88-vdW and 0.07 (16%) in RPBE. So rev-vdW-DF2 met our pass mark (20% in the layers, and 0.2 eV and 50% in the falls). No measured case was of a large ligand, or on Mo or a compound.", "For 42 random fragments and faces, a search twice as long from another seed differed by 0.010 eV a copy on average over 216 counts (4% of their mean change with coverage), and 0.24 at worst, where no atom of the slab had moved by over 0.8 Å. Where one had, it was 0.037 eV a copy on average over 69 counts (11% of their mean change with coverage), and 0.23 at worst.", "In 54 random cases with no spin in the narrower cells, VASP's r²SCAN+rVV10 gave the changes in a copy's mean energy with coverage within 0.011 eV of this program's on average (2.4% of their mean size), and 0.05 eV at worst."], "search": "At each count the learned potential PET-MAD began 48 to 96 relaxations, of ordered and random arrangements and of changes to the lowest. Another learned potential also ranked the lowest, with short anneals. DFT relaxed up to 4 of each count, and a lower one may exist.", "reaction": "CH4(g) + NH3(g) → CN* + 3.5 H2(g)", "how_to_read": "A further copy's energy is the mean for those added since the row before. Structures have z from the clean slab's highest atom. Only the last listed copy vibrates, with everything else still, and it needn't be a typical one.", "clean_face_in_rev-vdW-DF2": {"sides_Å": [[10.57, 0.0], [-2.11, 10.35]], "repeats_of_its_smallest_cell": 6, "work_function_eV": 5.53, "highest_atoms_Å": "Ir 5.99 0.87 -2.24; Ir 5.99 9.50 -2.24; Ir 3.88 2.59 -2.25; Ir 8.11 7.77 -2.24; Ir -0.35 6.05 -2.25; Ir 1.77 4.32 -2.24; Ir 0.00 8.63 -1.35; Ir 2.11 6.90 -1.35; Ir 0.00 0.00 -1.35; Ir 4.23 5.18 -1.35; Ir 6.34 3.45 -1.35; Ir 8.45 1.72 -1.35; Ir 2.45 9.48 -0.72; Ir 4.57 7.75 -0.72; Ir 2.45 0.85 -0.72; Ir 6.68 6.03 -0.72; Ir 8.79 4.30 -0.72; Ir 0.34 2.57 -0.72; Ir 4.87 1.65 0.00; Ir 6.98 -0.08 0.00; Ir 2.76 3.38 0.00; Ir 6.98 8.55 0.00; Ir -1.47 6.83 0.00; Ir 0.64 5.10 0.00"}, "layers": [{"copies": 1, "per_nm²": 0.9, "each_further_copy_eV": {"rev-vdW-DF2": 1.57, "r²SCAN+rVV10": 1.7, "optB88-vdW": 1.66, "RPBE": 2.32, "range": "0.75 eV, 41% of their mean size (0.13 eV without RPBE)", "signs": "agree"}, "in_rev-vdW-DF2": {"copies_by_their_bonds": {"C to 3 Ir; N to 2 Ir": 1}, "bonds_to_the_slab_Å": {"C–Ir": "2.06 to 2.10", "N–Ir": "2.06 to 2.07"}, "mean_bader_charge_e": -0.78, "work_function_eV": 5.59, "largest_move_of_a_slab_atom_Å": 0.18, "the_last_copy's_wavenumbers_cm-1": "375 384 387 455 515 1094", "structure_Å": "C -0.95 9.62 0.08; N -1.65 8.76 0.85"}}, {"copies": 3, "per_nm²": 2.7, "each_further_copy_eV": {"rev-vdW-DF2": 1.66, "r²SCAN+rVV10": 1.8, "optB88-vdW": 1.67, "RPBE": 2.24, "range": "0.58 eV, 31% of their mean size (0.14 eV without RPBE)", "signs": "agree"}, "mean_of_all_copies_eV": {"rev-vdW-DF2": 1.63, "r²SCAN+rVV10": 1.76, "optB88-vdW": 1.66, "RPBE": 2.27}, "in_rev-vdW-DF2": {"copies_by_their_bonds": {"C to 3 Ir; N to 2 Ir": 2, "C to 2 Ir; N to 1 Ir": 1}, "bonds_to_the_slab_Å": {"C–Ir": "1.93 to 2.22", "N–Ir": "2.07 to 2.17"}, "to_the_nearest_other_copy_Å": "4.87 to 5.41", "mean_bader_charge_e": -0.69, "work_function_eV": 5.99, "largest_move_of_a_slab_atom_Å": 0.16, "the_last_copy_is_bonded": "C to 2 Ir; N to 1 Ir", "the_last_copy's_wavenumbers_cm-1": "77 272 333 372 490 1748", "structure_Å": "C 1.17 7.90 0.10; N 0.46 7.06 0.86; C 9.62 1.00 0.10; N 8.93 0.14 0.86; C 4.19 2.66 1.55; N 3.45 3.43 2.12"}}, {"copies": 5, "per_nm²": 4.6, "each_further_copy_eV": {"rev-vdW-DF2": 2.38, "r²SCAN+rVV10": 2.54, "optB88-vdW": 2.3, "RPBE": 2.81, "range": "0.51 eV, 20% of their mean size (0.24 eV without RPBE)", "signs": "agree"}, "mean_of_all_copies_eV": {"rev-vdW-DF2": 1.93, "r²SCAN+rVV10": 2.07, "optB88-vdW": 1.92, "RPBE": 2.48}, "in_rev-vdW-DF2": {"copies_by_their_bonds": {"C to 2 Ir; N to 1 Ir": 3, "C to 3 Ir; N to 2 Ir": 2}, "bonds_to_the_slab_Å": {"C–Ir": "1.95 to 2.26", "N–Ir": "2.12 to 2.36"}, "to_the_nearest_other_copy_Å": "3.05 to 3.06", "mean_bader_charge_e": -0.55, "work_function_eV": 6.66, "largest_move_of_a_slab_atom_Å": 0.19, "the_last_copy_is_bonded": "C to 3 Ir; N to 2 Ir", "the_last_copy's_wavenumbers_cm-1": "344 351 396 404 476 1227", "structure_Å": "C -0.39 6.16 1.64; N 0.48 5.56 2.22; C 4.01 2.56 1.63; N 3.25 3.29 2.22; C 5.66 9.40 1.69; N 6.29 8.62 2.35; C 7.54 2.76 0.11; N 6.92 1.96 0.95; C -0.92 9.66 0.11; N -1.58 8.89 0.93"}}, {"copies": 6, "per_nm²": 5.5, "each_further_copy_eV": {"rev-vdW-DF2": 2.33, "r²SCAN+rVV10": 2.54, "optB88-vdW": 2.37, "RPBE": 3.1, "range": "0.77 eV, 30% of their mean size (0.21 eV without RPBE)", "signs": "agree"}, "mean_of_all_copies_eV": {"rev-vdW-DF2": 2.0, "r²SCAN+rVV10": 2.15, "optB88-vdW": 2.0, "RPBE": 2.59}, "in_rev-vdW-DF2": {"copies_by_their_bonds": {"C to 3 Ir; N to 2 Ir": 3, "C to 2 Ir; N to 1 Ir": 3}, "bonds_to_the_slab_Å": {"C–Ir": "1.96 to 2.27", "N–Ir": "2.12 to 2.36"}, "to_the_nearest_other_copy_Å": "3.03", "mean_bader_charge_e": -0.56, "work_function_eV": 6.84, "largest_move_of_a_slab_atom_Å": 0.18, "the_last_copy_is_bonded": "C to 2 Ir; N to 1 Ir", "the_last_copy's_wavenumbers_cm-1": "108 190 317 342 466 1909", "structure_Å": "C 1.20 7.94 0.11; N 0.56 7.15 0.93; C 7.82 7.71 1.71; N 8.47 6.95 2.37; C 1.48 4.26 1.71; N 2.13 3.50 2.37; C 9.66 1.03 0.11; N 9.02 0.25 0.93; C 5.43 4.49 0.11; N 4.79 3.70 0.93; C 5.70 0.80 1.71; N 6.36 0.05 2.37"}}, {"copies": 7, "per_nm²": 6.4, "each_further_copy_eV": {"rev-vdW-DF2": 2.75, "r²SCAN+rVV10": 3.0, "optB88-vdW": 2.61, "RPBE": 3.3, "range": "0.69 eV, 24% of their mean size (0.39 eV without RPBE)", "signs": "agree"}, "mean_of_all_copies_eV": {"rev-vdW-DF2": 2.1, "r²SCAN+rVV10": 2.27, "optB88-vdW": 2.08, "RPBE": 2.69}, "in_rev-vdW-DF2": {"copies_by_their_bonds": {"C to 3 Ir; N to 2 Ir": 3, "C to 2 Ir; N to 1 Ir": 3, "C to 1 Ir": 1}, "bonds_to_the_slab_Å": {"C–Ir": "1.96 to 2.26", "N–Ir": "2.11 to 2.35"}, "to_the_nearest_other_copy_Å": "2.99 to 3.22", "mean_bader_charge_e": -0.52, "work_function_eV": 7.29, "largest_move_of_a_slab_atom_Å": 0.19, "the_last_copy_is_bonded": "C to 2 Ir; N to 1 Ir", "the_last_copy's_wavenumbers_cm-1": "108 199 317 342 468 1903", "structure_Å": "C 2.03 0.30 1.22; N 1.72 -0.08 2.29; C 1.21 7.93 0.10; N 0.56 7.15 0.92; C 7.82 7.70 1.71; N 8.48 6.93 2.34; C 1.49 4.28 1.71; N 2.18 3.56 2.37; C 9.65 1.04 0.10; N 9.02 0.24 0.92; C 5.43 4.49 0.10; N 4.79 3.70 0.92; C 5.72 0.81 1.71; N 6.37 0.04 2.36"}}, {"copies": 9, "per_nm²": 8.2, "each_further_copy_eV": {"rev-vdW-DF2": 2.81, "r²SCAN+rVV10": 3.07, "optB88-vdW": 2.67, "RPBE": 3.39, "range": "0.72 eV, 24% of their mean size (0.40 eV without RPBE)", "signs": "agree"}, "mean_of_all_copies_eV": {"rev-vdW-DF2": 2.26, "r²SCAN+rVV10": 2.45, "optB88-vdW": 2.21, "RPBE": 2.84}, "in_rev-vdW-DF2": {"copies_by_their_bonds": {"C to 2 Ir; N to 1 Ir": 3, "C to 1 Ir": 3, "C to 3 Ir; N to 2 Ir": 3}, "bonds_to_the_slab_Å": {"C–Ir": "1.96 to 2.25", "N–Ir": "2.11 to 2.31"}, "to_the_nearest_other_copy_Å": "2.98 to 3.20", "mean_bader_charge_e": -0.46, "work_function_eV": 8.08, "largest_move_of_a_slab_atom_Å": 0.19, "the_last_copy_is_bonded": "C to 3 Ir; N to 2 Ir", "the_last_copy's_wavenumbers_cm-1": "342 346 383 390 469 1237", "structure_Å": "C -0.62 6.01 1.72; N 0.07 5.25 2.34; C 3.61 2.56 1.72; N 4.30 1.80 2.34; C 6.24 5.46 1.21; N 5.92 5.07 2.27; C 3.32 6.21 0.10; N 2.68 5.42 0.91; C 7.55 2.76 0.10; N 6.91 1.97 0.91; C -0.10 2.01 1.21; N -0.42 1.62 2.27; C 2.01 8.91 1.21; N 1.70 8.52 2.27; C 5.73 9.46 1.72; N 6.41 8.70 2.34; C -0.91 9.66 0.10; N -1.55 8.87 0.91"}}, {"copies": 10, "per_nm²": 9.1, "each_further_copy_eV": {"rev-vdW-DF2": 3.43, "r²SCAN+rVV10": 3.63, "optB88-vdW": 3.54, "RPBE": 4.43, "range": "1.00 eV, 27% of their mean size (0.20 eV without RPBE)", "signs": "agree"}, "mean_of_all_copies_eV": {"rev-vdW-DF2": 2.38, "r²SCAN+rVV10": 2.57, "optB88-vdW": 2.35, "RPBE": 3.0}, "in_rev-vdW-DF2": {"copies_by_their_bonds": {"C to 3 Ir; N to 2 Ir": 4, "C to 2 Ir; N to 1 Ir": 2, "C to 1 Ir": 2, "C to 2 Ir": 2}, "bonds_to_the_slab_Å": {"C–Ir": "1.96 to 2.29", "N–Ir": "2.09 to 2.34"}, "to_the_nearest_other_copy_Å": "2.87 to 3.00", "mean_bader_charge_e": -0.47, "work_function_eV": 7.93, "largest_move_of_a_slab_atom_Å": 0.35, "the_last_copy_is_bonded": "C to 2 Ir", "the_last_copy's_wavenumbers_cm-1": "118 139 314 349 447 1954", "structure_Å": "C 3.35 6.12 0.11; N 2.72 5.37 0.98; C 7.94 7.81 1.73; N 8.59 7.05 2.38; C 1.16 8.00 0.10; N 0.53 7.22 0.93; C 9.70 0.95 0.11; N 9.06 0.19 0.98; C 7.50 2.82 0.10; N 6.87 2.04 0.93; C 3.71 2.63 1.73; N 4.37 1.87 2.38; C -0.12 10.59 1.17; N -0.48 10.19 2.21; C 6.22 5.42 1.17; N 5.86 5.01 2.22; C 4.41 8.55 1.39; N 4.36 9.26 2.34; C 0.19 3.37 1.39; N 0.14 4.08 2.34"}}, {"copies": 12, "per_nm²": 11.0, "each_further_copy_eV": {"rev-vdW-DF2": 3.76, "r²SCAN+rVV10": 4.13, "optB88-vdW": 3.55, "RPBE": 4.3, "range": "0.75 eV, 19% of their mean size (0.58 eV without RPBE)", "signs": "agree"}, "mean_of_all_copies_eV": {"rev-vdW-DF2": 2.61, "r²SCAN+rVV10": 2.83, "optB88-vdW": 2.55, "RPBE": 3.22}, "in_rev-vdW-DF2": {"copies_by_their_bonds": {"C to 2 Ir; N to 1 Ir": 4, "C to 1 Ir": 4, "C to 3 Ir; N to 2 Ir": 2, "C to 2 Ir": 2}, "bonds_to_the_slab_Å": {"C–Ir": "1.96 to 2.24", "N–Ir": "2.07 to 2.42"}, "to_the_nearest_other_copy_Å": "2.50 to 2.72", "mean_bader_charge_e": -0.37, "work_function_eV": 8.53, "largest_move_of_a_slab_atom_Å": 0.43, "the_last_copy_is_bonded": "C to 2 Ir", "the_last_copy's_wavenumbers_cm-1": "106 141 330 374 445 2020", "structure_Å": "C 0.37 8.15 0.53; N 1.44 8.55 0.95; C 3.27 6.15 0.03; N 2.62 5.43 0.89; C 8.22 7.83 1.74; N 7.41 8.28 2.49; C 6.71 2.97 0.53; N 7.78 3.37 0.95; C 6.24 5.60 1.21; N 5.92 5.26 2.28; C 3.99 2.65 1.74; N 3.18 3.11 2.49; C 4.33 7.80 1.58; N 4.12 7.76 2.73; C 2.01 0.42 1.21; N 1.68 0.08 2.28; C 9.61 0.97 0.03; N 8.96 0.25 0.89; C 5.87 0.75 1.82; N 6.49 0.25 2.70; C 0.10 2.62 1.58; N -0.11 2.59 2.73; C -0.47 5.93 1.82; N 0.15 5.43 2.70"}}, {"copies": 16, "per_nm²": 14.6, "mean_of_all_copies_eV": {"rev-vdW-DF2": 3.04, "r²SCAN+rVV10": 3.28, "optB88-vdW": 2.95, "RPBE": 3.66}, "in_rev-vdW-DF2": {"copies_by_their_bonds": {"C to 1 Ir": 4, "C to 2 Ir": 4, "C to 2 Ir; N to 1 Ir": 4, "C to 3 Ir; N to 2 Ir": 2, "C to 2 Ir; N to 2 Ir": 2}, "bonds_to_the_slab_Å": {"C–Ir": "1.91 to 2.26", "N–Ir": "2.01 to 2.43"}, "to_the_nearest_other_copy_Å": "2.51 to 2.80", "copies_under_a_slab_atom": 2, "mean_bader_charge_e": -0.38, "work_function_eV": 8.62, "largest_move_of_a_slab_atom_Å": 1.31, "the_last_copy_is_bonded": "C to 2 Ir; N to 2 Ir", "the_last_copy's_wavenumbers_cm-1": "267 391 483 590 755 1198", "structure_Å": "C 5.02 3.01 2.60; N 5.18 3.82 3.44; C 9.25 8.19 2.61; N 9.40 9.00 3.44; C -0.83 9.77 -0.05; N -1.92 9.82 0.61; C 5.52 4.59 -0.04; N 4.42 4.64 0.61; C 1.87 8.84 1.15; N 1.47 8.37 2.15; C 8.21 3.66 1.15; N 7.81 3.19 2.15; C 2.38 4.13 2.05; N 2.74 4.40 3.15; C 6.60 9.30 2.05; N 6.97 9.57 3.15; C 0.08 2.30 1.22; N 0.05 2.47 2.39; C 4.31 7.47 1.22; N 4.27 7.64 2.39; C 2.54 0.95 1.54; N 2.70 1.02 2.71; C 6.77 6.13 1.54; N 6.93 6.20 2.71; C -0.66 5.77 2.47; N 0.02 5.20 3.27; C 5.69 0.59 2.47; N 6.36 0.02 3.27; C 6.18 1.89 0.11; N 7.22 1.06 0.15; C -0.16 7.07 0.11; N 0.88 6.24 0.15"}}, {"copies": 18, "per_nm²": 16.4, "mean_of_all_copies_eV": {"rev-vdW-DF2": 3.36, "r²SCAN+rVV10": 3.65, "optB88-vdW": 3.25, "RPBE": 3.96}, "in_rev-vdW-DF2": {"copies_by_their_bonds": {"C to 1 Ir": 9, "C to 3 Ir; N to 2 Ir": 3, "C to 2 Ir": 3, "C to 3 Ir; N to 1 Ir": 3}, "bonds_to_the_slab_Å": {"C–Ir": "1.94 to 2.48", "N–Ir": "2.00 to 2.33"}, "to_the_nearest_other_copy_Å": "2.42 to 2.70", "copies_under_a_slab_atom": 3, "mean_bader_charge_e": -0.33, "work_function_eV": 9.55, "largest_move_of_a_slab_atom_Å": 1.35, "the_last_copy_is_bonded": "C to 1 Ir", "the_last_copy's_wavenumbers_cm-1": "167 198 332 349 477 2070", "structure_Å": "C 9.02 -0.55 -0.17; N 8.10 0.38 0.09; C 0.56 6.35 -0.17; N -0.36 7.28 0.09; C 4.79 2.90 -0.17; N 3.87 3.83 0.09; C -0.88 4.97 2.54; N -1.13 4.52 3.60; C 3.35 1.52 2.53; N 3.10 1.07 3.60; C 5.46 8.43 2.54; N 5.21 7.97 3.60; C 6.68 5.76 1.27; N 6.92 5.79 2.45; C 0.34 2.31 1.27; N 0.58 2.34 2.45; C 2.46 9.22 1.27; N 2.69 9.24 2.45; C 9.16 7.37 3.00; N 9.30 7.72 4.12; C 2.82 3.92 3.00; N 2.96 4.27 4.12; C 7.05 0.47 3.00; N 7.19 0.82 4.12; C 5.51 2.58 2.28; N 5.77 3.42 3.06; C 7.63 9.48 2.28; N 7.89 10.32 3.07; C 1.28 6.04 2.28; N 1.55 6.87 3.06; C 4.02 6.72 0.90; N 3.90 6.04 1.85; C 8.25 3.27 0.90; N 8.13 2.59 1.85; C -0.21 10.17 0.90; N -0.32 9.49 1.85"}}], "denser_layers": "The search stopped once further copies bound over 3.5 eV more weakly than a lone one on PET-MAD. ", "whether_the_methods_agree_on_further_copies": {"margin_eV": 0.05, "on_each_member's_sign": {"agree": 8, "disagree": 0}, "on_each_pair's_order": {"agree": 25, "disagree": 3}}, "doubts": ["Some of these results are doubtful; see the notes after them."], "notes_on_the_results": {"doubts": ["With 16, 18 in the cell, atoms of the slab move by up to 1.4 Å, which the listed structures don't show. So those energies include a lifting of atoms or a rebuilding of the face, which wasn't searched for itself. They can lie several eV a cell above the lowest, so no further copy's energy is listed between such a row and the next."]}, "run_times": ["a search for a fragment's layers with the learned potential PET-MAD (108 atoms): 5,494 s on 16 vCPUs (AMD EPYC).", "anneals by molecular dynamics, and relaxations with a learned potential, and not DFT, 10 runs (74 to 108 atoms): 39 to 129 s each on one shared H100.", "relaxations with a learned potential, and not DFT, 10 runs (74 to 108 atoms): 1 to 2 s each on one shared H100.", "rev-vdW-DF2 relaxation of a slab in our DFT code, 40 runs (72 to 108 atoms): 37 to 229 s each on 16 vCPUs (AMD EPYC).", "rev-vdW-DF2 single point on a slab in our DFT code, with a search for lower electronic states, 12 runs (72 to 108 atoms): 23 to 766 s each on 16 vCPUs (AMD EPYC).", "r²SCAN+rVV10 single point on a slab in our DFT code, with a search for lower electronic states, 11 runs (72 to 108 atoms): 120 to 414 s each on 16 vCPUs (AMD EPYC).", "optB88-vdW single point on a slab in our DFT code, with a search for lower electronic states, 11 runs (72 to 108 atoms): 48 to 122 s each on 16 vCPUs (AMD EPYC).", "RPBE single point on a slab in our DFT code, with a search for lower electronic states, 11 runs (72 to 108 atoms): 37 to 85 s each on 16 vCPUs (AMD EPYC).", "rev-vdW-DF2 force constants of an adsorbate by finite differences in our DFT code, 10 runs (74 to 108 atoms): 208 to 395 s each on 16 vCPUs (AMD EPYC)."]}